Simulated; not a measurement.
{"formula": "Sc6Rh7Al16", "space_group": "Fm-3m", "property": "phonon spectrum", "method": {"name": "harmonic phonons by finite displacements in r²SCAN", "program": "The DFT code for the forces and phonopy 4.13 for the interpolation, with our own scripts for the force constants and sums", "known_error": "In our tests on crystals that r²SCAN makes metals without moments, the entropy at 298 K was typically 2% from the measured one and at worst 13% too low (13 crystals), the highest optical frequency at Γ, without any longitudinal shift, typically 4% and at worst 14% (14), and the zone's boundary wasn't tested."}, "notes": ["The force constants are from frozen waves at 3 distinct wavevectors, on a superlattice that is at least 17 Å across.", "The electrons are smeared by 0.15 eV, which weakens any anomaly that comes from the Fermi surface.", "The sums over the modes are given whether or not the crystal survives to each temperature, and leave out anharmonicity, thermal expansion and the electrons' part.", "The k-points can move a metal's low modes far: in our tests a denser mesh raised one by half in one metal, and made a large imaginary one real in another.", "An instability that the Fermi surface causes between the calculated wavevectors could be missed, as could a weak one to a uniform strain.", "The Debye temperature is that of a Debye spectrum with the same mean frequency, and can lie far from the usual one, which rests on the sound waves.", "The dispersion's lines are in the reciprocal axes of the conventional cell, and run from Γ up to the wave that doubles the primitive cell. A point with * is interpolated, which is least sure for the lowest branches, and can make a real mode imaginary."], "structure": {"cell": {"a": 12.3}, "sites": [["Sc", "24e", 0.2949, 0, 0], ["Rh", "4a", 0, 0, 0], ["Rh", "24d", 0, 0.25, 0.25], ["Al", "32f", 0.1197, 0.1197, 0.1197], ["Al", "32f", 0.3327, 0.3327, 0.3327]], "relaxed_in": "r²SCAN", "starting_structure": "a calculated one from the Materials Project"}, "values": {"has_imaginary_modes": false, "highest_frequency_cm-1": 398, "optical_frequencies_at_gamma_cm-1": [70, 70, 70, 109, 109, 109, 112, 112, 112, 112, 112, 120, 120, 120, 148, 148, 148, 155, 155, 155, 160, 160, 172, 174, 174, 174, 183, 183, 183, 184, 184, 184, 190, 190, 190, 209, 223, 235, 235, 239, 239, 239, 242, 242, 242, 252, 252, 252, 257, 262, 262, 262, 271, 271, 271, 275, 275, 275, 281, 281, 296, 296, 296, 301, 301, 301, 307, 347, 347, 347, 362, 362, 362, 366, 369, 369, 379, 379, 386, 386, 386, 388, 388, 388], "frequencies_at_zone_boundary_cm-1": {"X": [42, 90, 90, 96, 96, 102, 105, 105, 116, 116, 119, 121, 122, 122, 122, 134, 134, 134, 136, 136, 137, 144, 144, 148, 148, 154, 157, 157, 163, 170, 170, 177, 184, 189, 189, 192, 192, 196, 198, 215, 230, 237, 240, 241, 243, 243, 249, 249, 253, 254, 254, 255, 259, 261, 261, 261, 263, 263, 266, 271, 284, 289, 289, 294, 294, 300, 300, 306, 311, 324, 334, 340, 346, 346, 347, 351, 351, 371, 372, 380, 383, 387, 387, 390, 390, 390, 398], "L": [62, 62, 79, 79, 80, 102, 102, 105, 109, 109, 112, 122, 127, 127, 128, 128, 128, 142, 142, 146, 146, 146, 149, 149, 157, 159, 159, 166, 170, 171, 171, 176, 183, 184, 185, 185, 186, 203, 203, 218, 237, 237, 238, 239, 244, 244, 247, 249, 249, 250, 250, 257, 259, 259, 260, 260, 265, 271, 278, 285, 285, 288, 288, 291, 293, 293, 296, 296, 301, 329, 336, 346, 346, 347, 347, 352, 353, 377, 377, 379, 379, 383, 388, 388, 390, 390, 396]}, "dispersion_cm-1": {"(ζ, 0, 0)": {"ζ = 0": [0, 0, 0, 70, 70, 70, 109, 109, 109, 112, 112, 113, 113, 113, 120, 120, 120, 148, 148, 148, 155, 155, 155, 160, 160, 172, 174, 174, 174, 183, 183, 183, 184, 184, 184, 190, 190, 190, 209, 223, 235, 235, 239, 239, 239, 242, 242, 242, 252, 252, 252, 257, 262, 262, 262, 271, 271, 271, 275, 275, 275, 281, 281, 296, 296, 296, 301, 301, 301, 307, 347, 347, 347, 362, 362, 362, 366, 369, 369, 379, 379, 386, 386, 386, 388, 388, 388], "ζ = 1/2*": [55, 55, 56, 79, 83, 83, 104, 105, 105, 116, 116, 116, 120, 120, 123, 125, 126, 143, 143, 147, 147, 148, 153, 156, 161, 161, 166, 167, 167, 168, 170, 181, 185, 185, 187, 191, 196, 196, 205, 214, 235, 238, 242, 243, 243, 243, 243, 247, 247, 253, 253, 253, 258, 258, 261, 268, 270, 270, 273, 281, 281, 282, 283, 295, 295, 296, 300, 300, 302, 317, 343, 346, 346, 350, 353, 356, 356, 371, 375, 375, 384, 386, 387, 387, 389, 389, 395], "ζ = 1": [42, 90, 90, 96, 96, 102, 105, 105, 116, 116, 119, 121, 122, 122, 122, 134, 134, 134, 136, 136, 137, 144, 144, 148, 148, 154, 157, 157, 163, 170, 170, 177, 184, 189, 189, 192, 192, 196, 198, 215, 230, 237, 240, 241, 243, 243, 249, 249, 253, 254, 254, 255, 259, 261, 261, 261, 263, 263, 266, 271, 284, 289, 289, 294, 294, 300, 300, 306, 311, 324, 334, 340, 346, 346, 347, 351, 351, 371, 372, 380, 383, 387, 387, 390, 390, 390, 398]}, "(ζ, ζ, 0)": {"ζ = 0": [0, 0, 0, 70, 70, 70, 109, 109, 109, 112, 112, 113, 113, 113, 120, 120, 120, 148, 148, 148, 155, 155, 155, 160, 160, 172, 174, 174, 174, 183, 183, 183, 184, 184, 184, 190, 190, 190, 209, 223, 235, 235, 239, 239, 239, 242, 242, 242, 252, 252, 252, 257, 262, 262, 262, 271, 271, 271, 275, 275, 275, 281, 281, 296, 296, 296, 301, 301, 301, 307, 347, 347, 347, 362, 362, 362, 366, 369, 369, 379, 379, 386, 386, 386, 388, 388, 388], "ζ = 1/2*": [53, 71, 76, 77, 89, 103, 105, 106, 106, 113, 116, 116, 120, 121, 127, 129, 134, 138, 139, 143, 145, 147, 153, 154, 155, 158, 160, 161, 169, 170, 171, 179, 183, 184, 185, 185, 192, 201, 202, 218, 236, 236, 238, 240, 243, 245, 246, 248, 248, 253, 253, 254, 257, 259, 259, 260, 268, 271, 276, 281, 282, 286, 289, 292, 292, 292, 299, 302, 304, 324, 340, 344, 346, 348, 349, 351, 352, 372, 377, 379, 383, 383, 387, 388, 389, 390, 397], "ζ = 1": [42, 90, 90, 96, 96, 102, 105, 105, 116, 116, 119, 121, 122, 122, 122, 134, 134, 134, 136, 136, 137, 144, 144, 148, 148, 154, 157, 157, 163, 170, 170, 177, 184, 189, 189, 192, 192, 196, 198, 215, 230, 237, 240, 241, 243, 243, 249, 249, 253, 254, 254, 255, 259, 261, 261, 261, 263, 263, 266, 271, 284, 289, 289, 294, 294, 300, 300, 306, 311, 324, 334, 340, 346, 346, 347, 351, 351, 371, 372, 380, 383, 387, 387, 390, 390, 390, 398]}, "(ζ, ζ, ζ)": {"ζ = 0": [0, 0, 0, 70, 70, 70, 109, 109, 109, 112, 112, 113, 113, 113, 120, 120, 120, 148, 148, 148, 155, 155, 155, 160, 160, 172, 174, 174, 174, 183, 183, 183, 184, 184, 184, 190, 190, 190, 209, 223, 235, 235, 239, 239, 239, 242, 242, 242, 252, 252, 252, 257, 262, 262, 262, 271, 271, 271, 275, 275, 275, 281, 281, 296, 296, 296, 301, 301, 301, 307, 347, 347, 347, 362, 362, 362, 366, 369, 369, 379, 379, 386, 386, 386, 388, 388, 388], "ζ = 1/4*": [41, 41, 73, 73, 75, 80, 105, 105, 109, 111, 112, 112, 120, 121, 121, 124, 124, 144, 144, 150, 151, 151, 156, 156, 157, 168, 168, 169, 173, 174, 174, 179, 181, 183, 183, 185, 199, 199, 206, 217, 235, 235, 241, 242, 242, 244, 245, 245, 245, 253, 253, 254, 258, 258, 264, 265, 265, 273, 279, 279, 279, 287, 287, 291, 296, 296, 297, 297, 298, 317, 345, 345, 348, 353, 355, 355, 359, 372, 372, 380, 380, 385, 388, 388, 388, 388, 393], "ζ = 1/2": [62, 62, 79, 79, 80, 102, 102, 105, 109, 109, 112, 122, 127, 127, 128, 128, 128, 142, 142, 146, 146, 146, 149, 149, 157, 159, 159, 166, 170, 171, 171, 176, 183, 184, 185, 185, 186, 203, 203, 218, 237, 237, 238, 239, 244, 244, 247, 249, 249, 250, 250, 257, 259, 259, 260, 260, 265, 271, 278, 285, 285, 288, 288, 291, 293, 293, 296, 296, 301, 329, 336, 346, 346, 347, 347, 352, 353, 377, 377, 379, 379, 383, 388, 388, 390, 390, 396]}}, "density_of_states": {"bin_width_cm-1": 20, "percent_of_modes": [0, 0, 1, 2, 3, 8, 7, 9, 6, 7, 2, 4, 13, 6, 8, 2, 2, 7, 3, 9]}, "mean_frequency_cm-1": 229, "mean_frequency_by_element_cm-1": {"Sc": 180, "Rh": 144, "Al": 286}, "debye_temperature_of_the_mean_frequency_K": 440, "widest_gap_cm-1": 6, "branch_groups": [{"branches": 40, "range_cm-1": [0, 223], "kinetic_energy_percent": {"Rh": 48, "Sc": 36, "Al": 16}}, {"branches": 47, "range_cm-1": [229, 398], "kinetic_energy_percent": {"Al": 88}}], "zero_point_energy_meV_per_atom": 42.7, "vibrational_free_energy_meV_per_atom": {"50 K": 42, "100 K": 40, "200 K": 27, "298 K": 5, "600 K": -106, "1000 K": -311}, "vibrational_entropy_J_per_K_mol_atoms": {"50 K": 1.6, "100 K": 6.8, "200 K": 17.9, "298 K": 26.3, "600 K": 42.7, "1000 K": 55.2}, "isochoric_heat_capacity_J_per_K_mol_atoms": {"50 K": 4.0, "100 K": 11.7, "200 K": 19.6, "298 K": 22.3, "600 K": 24.2, "1000 K": 24.7}, "isochoric_specific_heat_at_298_K_J_per_g_K": 0.454, "mean_on_site_force_constant_N_per_m": {"Sc": 95, "Rh": 149, "Al": 139}, "rms_displacement_along_one_axis_at_298_K_Å": {"Sc": 0.087, "Rh": 0.076, "Al": 0.076}, "rms_displacement_along_one_axis_at_0_K_Å": {"Sc": 0.049, "Rh": 0.037, "Al": 0.05}}, "ground_state": {"method": "r²SCAN", "program": "dft", "energy_above_hull_meV_per_atom": 4, "magnetic_order": "none"}, "notes_on_the_results": {"notes": ["The zone's boundary is listed only where a wave doubles the cell. The softest mode there has 64% of its kinetic energy on Rh, 22% on Sc and 14% on Al, and moves the atoms mostly across the wavevector. Rh moves furthest."]}, "run_times": {"this_property": ["r²SCAN single point, 28 runs: from 13 s (29 atoms, 6×6×6 k-mesh) to 2.6 min (58 atoms, 108 k-points) on 16 vCPUs (AMD EPYC), summing to 57 min.", "phonopy, phonon spectrum and thermal properties from given force constants (29 atoms): 2 s on 4 vCPUs (AMD EPYC).", "phonopy, phonon density of states from given force constants (29 atoms): 2 s on 4 vCPUs (AMD EPYC).", "phonopy, phonon dispersion from given force constants (29 atoms): 2 s on 4 vCPUs (AMD EPYC).", "Together these used 15 vCPU-hours."]}}